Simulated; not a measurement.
{"formula": "PbIrBr6", "space_group": "C2/m", "property": "Bader charges", "method": {"name": "r²SCAN+rVV10, with Bader's analysis of the density", "program": "our DFT code", "known_error": "In our tests on over 100 crystals, our DFT code's and VASP's mean charges of an element differed by 0.01 e in the median, and by about 0.3 e at most, in perchlorates, where our DFT code's match a calculation with all the electrons."}, "notes": ["A Bader charge is not an oxidation state: in a salt it's usually smaller, and in an alloy it also counts how the atoms share the space.", "Our own script averages the atoms' charges, and gives any maximum of the density on a bond between two like atoms of a non-metal or metalloid to those atoms.", "Electrons between the atoms, as in an electride, count as an atom's unless the density has a maximum there.", "The values leave out spin–orbit coupling."], "caution": "The crystal's structure or ground state is in some doubt; see the notes after the results.", "structure": {"cell": {"a": 8.286, "b": 9.689, "c": 7.316, "beta": 116.34}, "sites": [["Pb", "2a", 0, 0, 0], ["Ir", "2c", 0, 0, 0.5], ["Br", "4i", 0.2724, 0, 0.4423], ["Br", "8j", 0.1309, 0.1801, 0.7664]], "relaxed_in": "r²SCAN+rVV10", "starting_structure": "a calculated one from the Alexandria database"}, "values": {"mean_charges_e": {"Pb": 1.21, "Ir": 0.77, "Br": -0.33}, "mean_basin_volumes_Å3": {"Pb": 25.5, "Ir": 15.9, "Br": 34.2}}, "ground_state": {"method": "r²SCAN+rVV10", "program": "our DFT code", "energy_above_hull_meV_per_atom": 80, "magnetic_order": "none"}, "notes_on_the_results": {"notes": ["The basins leave out 6% of the cell, where the density is under 0.001 electrons per bohr³.", "The remaining notes are on the crystal's structure and ground state.", "In our runs, under 1% of the halogen-rich crystals that began from a measured structure were metals without moments. So the real crystal may distort, split its valences or take moments, and have a gap, though HSE06 seldom opened one in such a metal's own structure."]}, "run_times": {"this_property": ["Our DFT code, r²SCAN+rVV10 single point with Bader charges (8 atoms, 360 k-points): 14 s on 16 vCPUs (Intel Xeon)."]}}